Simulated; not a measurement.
{"formula": "CuGaOS", "space_group": "P2_1/c", "property": "point defect", "of": {"defect": "N on O's site"}, "method": {"name": "DD-RSH-CAM supercell at one k-point, with the atoms held where r²SCAN left them after a search in PBEsol, and corrected for its size", "program": "VASP 6.6.1, with our DFT code for the band gap and the permittivities, and pydefect 0.10.1 for the correction", "known_error": "Four deep acceptors' levels were 0.4 to 1.2 eV deeper than measured."}, "notes": ["Those differ slightly, which adds to the error of any difference between the runs, and can by itself fail a check.", "Charges from +1 to −1 were calculated, in a supercell of 64 atoms whose images lie 10.5 Å apart. There, at one mean-value k-point, away from Γ, VASP relaxed eight defect structures with PBEsol, and then, with r²SCAN, the best at each charge that the defect held. A relaxation stops, often at its first step in the second functional, once it is predicted to gain under 4 meV more in the first or 8 meV in the second, and that gain is counted. One that runs out of steps may have up to 50 meV left. The size correction (after Kumagai and Oba) uses a static permittivity of 8.4 to 11.0 by axis, from our DFT code's perturbation theory with r²SCAN. That functional gives this crystal a direct gap of only 0.44 eV, so the permittivity is a rough one, from a coarse k-mesh that avoids the points of high symmetry.", "Only the nearest neighbours are listed, so longer bonds may be left out.", "A shallow level's depth isn't the hybrid's own, since the model takes its mass and permittivity from the study in r²SCAN.", "The remaining notes are on the crystal's structure and ground state.", "r²SCAN puts Cu's and Ag's filled d levels too high, so such a compound's gap is typically 0.6 to 1.1 eV too narrow, and can close."], "caution": "Some of these results are doubtful; see the notes after them.", "values": {"host_band_gap_eV": 2.11, "stable_charges": [0, -1], "transition_levels": [{"charges": "0/-1", "above_valence_band_eV": 0.13, "below_conduction_band_eV": 1.98, "kind": "shallow acceptor"}]}, "structure": {"cell": {"a": 8.685, "b": 5.255, "c": 5.884, "beta": 86.36}, "sites": [["Cu", "4e", 0.0231, 0.2452, 0.4938], ["Ga", "4e", 0.3911, 0.0846, 0.6725], ["O", "4e", 0.468, 0.1907, 0.3785], ["S", "4e", 0.1461, 0.5139, 0.2384]], "relaxed_in": "r²SCAN", "starting_structure": "a calculated one from the Open Quantum Materials Database"}, "ground_state": {"method": "r²SCAN", "program": "our DFT code", "energy_above_hull_meV_per_atom": 90, "magnetic_order": "none"}, "notes_on_the_results": {"notes": ["VASP then ran DD-RSH-CAM on two of the defect's structures and on the perfect cell, with the atoms held. Those are the states that were stable in r²SCAN or might become so, and the hybrid hasn't tested any other charge. The valence-band top is the perfect cell's highest level, moved by r²SCAN's step from its k-point to the true top, and the gap of 2.1 eV is DD-RSH-CAM's by our DFT code. DD-RSH-CAM's share of exact exchange falls from 100% at short range to 16% at long range, which is the inverse of the crystal's electronic permittivity, and is half way between at 0.4 Å. In our tests DD-RSH-CAM gives Cu₂O its measured gap, but makes those of CuCl, CuBr and CuI 0.5 to 0.8 eV too wide.", "As the Fermi level rises through the gap, the defect's charge goes from 0 to −1. (0/−1) is shallow: no deeper state of its hole was found, and a hydrogen-like model with a calculated band mass of 0.82 free-electron masses binds it by roughly 0.13 eV. No positive state was found to be stable in the gap.", "Counting from the valence-band top, the study from r²SCAN's energies, in HSE06's gap of 1.3 eV, has (0/−1) shallow, about 0.13 eV from the valence-band top by a hydrogen-like model.", "At a charge of −1, it has 3 Ga at 1.82 to 1.88 Å, where O had 3 Ga at 1.85 to 1.91 Å, and lies 0.3 Å off the site.", "In DD-RSH-CAM some of the charge is in a band at a charge of 0, so that state is left out.", "These further numbers aren't settled. A state at a charge of 0 isn't counted, since some of the charge is in a band. If it is counted, then by DD-RSH-CAM's own states, at 0 and −1, (0/−1) lies 0.50 eV above the valence-band top. The energy of so spread a hole depends on the cell. At its one k-point, the perfect crystal's highest filled level lies 0.07 eV below the valence-band top, and the hole gains up to 0.29 eV by exchange with itself."]}, "run_times": {"this_property": ["Our DFT code, r²SCAN DFPT permittivity and Born charges with their ground state (16 atoms, 150 k-points, further k-points of its own for the field's response): 2.3 min on 16 vCPUs (AMD EPYC).", "Our DFT code, RPA@r²SCAN dielectric matrix at one q-point with its ground state (16 atoms, 2 k-points, 1,118 empty bands, 150 eV screening cutoff): 47 s on 16 vCPUs (Intel Xeon).", "Our DFT code, DD-RSH-CAM single point (16 atoms, 75 k-points): 3.2 min on 16 vCPUs (Intel Xeon).", "Our DFT code, r²SCAN single point (16 atoms, 36 k-points): 6 s on 4 vCPUs (AMD EPYC 9R45).", "Our DFT code, HSE06 single point (16 atoms, 75 k-points): 1.7 min on 16 vCPUs (Intel Xeon).", "Our DFT code, r²SCAN single point with band energies (16 atoms, 80 k-points, bands at 4 k-points): 20 s on 4 vCPUs (Intel Xeon).", "Our DFT code, r²SCAN DFPT permittivity and Born charges with their ground state (16 atoms, 32 k-points): 90 s on 16 vCPUs (AMD EPYC).", "Our DFT code, r²SCAN DFPT Γ-point phonons with their ground state (16 atoms, 32 k-points): 19 min on 16 vCPUs (Intel Xeon).", "pydefect, finite-size charge corrections, 8 runs: 2 to 4 s each on 4 vCPUs, summing to 27 s.", "Its runs, timed or not, include those on the perfect crystal, and the semilocal search for the defect's structures."]}}